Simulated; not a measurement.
{"formula": "TaCo3", "space_group": "R-3m", "property": "phonon-limited electrical resistivity", "method": {"name": "An attempt at harmonic phonons and their coupling to each spin's electrons by linear response in PBEsol, without spin–orbit coupling", "program": "dft", "known_error": "It leaves out magnons and disorder of the spins, and in our tests it gave 0.24 to 0.79 times the measured resistivities of seven magnets that are ordered at 300 K, and Fe's current a polarisation of 21%, against 77% measured in a film (arXiv:2412.20531)."}, "notes": ["It's in PBEsol since we don't run r²SCAN's linear response on magnets.", "The remaining notes are on the crystal's structure and ground state.", "r²SCAN puts the magnetic metals Cr, Fe and Co too low in energy beside many of their compounds, so one that has been made can seem unstable, most of all where that element is among its competing phases.", "r²SCAN can give a metal moments that are too large, or that the real one lacks, and can choose the wrong order."], "values": {"resistivity_300K_microohm_cm": null}, "structure": {"cell": {"a": 5.129, "c": 18.711}, "sites": [["Ta", "3a", 0, 0, 0], ["Ta", "6c", 0, 0, 0.218], ["Co", "9e", 0.5, 0, 0], ["Co", "18h", 0.1753, 0.8247, 0.1102]], "relaxed_in": "r²SCAN", "starting_structure": "a measured one from the Crystallography Open Database"}, "ground_state": {"method": "r²SCAN", "program": "dft", "energy_above_hull_meV_per_atom": 21, "magnetic_order": "ferromagnetic"}, "notes_on_the_results": {"notes": ["No value is given. PBEsol loses its moments, so the response would be of another state than the ground state's. Either state may be the real one."]}, "run_times": {"this_property": ["PBEsol single point, 3 runs (12 atoms): from 21 s (108 k-points, spin-polarised) to 48 s (700 k-points, spin-polarised) on 4 vCPUs (Intel Xeon), summing to 92 s.", "PBEsol relaxation (12 atoms, 320 k-points, 6 steps): 23 s on 4 vCPUs (Intel Xeon).", "Together these used 7.7 vCPU-minutes."]}}